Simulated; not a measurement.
{"formula": "BaSnO3", "space_group": "Pnma", "property": "spin–orbit splittings at the band edges", "method": {"name": "r²SCAN with spin–orbit coupling", "program": "dft", "known_error": "In our tests on 11 semiconductors with no atom heavier than tellurium, r²SCAN's split-off energies were typically 5% under the measured ones (in Carrier and Wei, arXiv:cond-mat/0403409), while its gaps are usually too narrow, and its spin splittings have had only one test against measurement (Sakano et al., arXiv:1205.3005)."}, "notes": ["The bands, and so the gap, were made self-consistent with spin–orbit coupling, with no atom moved.", "The crystal has an inversion, which with time reversal keeps every level twofold, so no band's spins are split.", "Coordinates of k are in the reciprocal axes of the conventional cell.", "The remaining notes are on the crystal's structure and ground state.", "The gap in r²SCAN is typically 20 to 30% too narrow, by our tests."], "values": {"r²SCAN_gap_without_the_coupling_eV": 2.92, "r²SCAN_gap_with_the_coupling_eV": 2.91, "valence_top_at": "near k = (0.1, 0.46, 0)", "conduction_bottom_at": "Γ", "valence_spin_splitting_meV": 0, "valence_spin_splitting_coefficient_α_eV_Å": 0, "conduction_spin_splitting_meV": 0, "conduction_spin_splitting_coefficient_α_eV_Å": 0}, "measured": ["Measured on BaSnO3 (cubic perovskite, Pm-3m): band gap 2.95 eV (single crystal, optical transmission).", "Measured on BaSnO3 (Pm-3m): band gap 3.0 eV.", "Measured on BaSnO3 (cubic perovskite, Pm-3m): band gap 3.0 eV (indirect, approximate)."], "structure": {"cell": {"a": 13.733, "b": 4.203, "c": 6.334}, "sites": [["Ba", "4c", 0.1388, 0.25, 0.0874], ["Sn", "4c", 0.4144, 0.25, 0.0698], ["O", "4c", 0.057, 0.25, 0.5278], ["O", "4c", 0.3081, 0.25, 0.869], ["O", "4c", 0.4193, 0.25, 0.3737]], "relaxed_in": "r²SCAN", "starting_structure": "a calculated one from the Alexandria database"}, "ground_state": {"method": "r²SCAN", "program": "dft", "energy_above_hull_meV_per_atom": 174, "magnetic_order": "none"}, "notes_on_the_results": {"notes": ["Without the coupling, neither edge is a threefold level that lies clear of the other bands, so no split-off energy is given.", "The remaining notes are on the crystal's structure and ground state.", "The crystal lies 174 meV per atom above another structure of this formula, a measured one (COD 1538370) in space group Pm-3m."]}, "run_times": {"this_property": ["r²SCAN+SOC single point with band energies (20 atoms, 24 k-points, with a search for the band edges over many further k-points): 35 s on 16 vCPUs (AMD EPYC)."]}}